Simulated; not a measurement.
{"material": "amorphous SiO₂/largely crystalline HfO₂ with an oxide layer of 50% Dy and 50% Sn", "family": "dipole layers between amorphous silica and largely crystalline hafnia", "design": {"dopant": "Sn", "codopant": "Dy", "share": 50}, "added_cations_1e14_per_cm2": {"Dy": 3.63, "Sn": 3.63}, "method": "Learned potentials made this structure. NEP89 quenched the two films, and PET-MAD relaxed them, and then, with every mass set to 25 u, melted the middle of the stack at 5000 K, held it at 3200 K for 4.5 ps, cooled it to 1400 K in 9 ps and then to 100 K, and relaxed it. r²SCAN in our DFT code at 500 eV (PAW, Γ point, dipole correction) then relaxed it for up to 12 steps, towards 0.12 eV/Å. Atoms tagged 0 stayed where the potentials put them, and those tagged 2 moved as one body. The undoped stacks' and crystalline oxides' values were calculated beforehand in our DFT code, with the same PAW files. A threshold shift is the vacuum step of a blank, which is the same stack with a layer of HfO₂, less this stack's. The learned potential is poor for open 4f shells, so it melted Y in place of Dy, and only the DFT relaxation tells the two apart. There Dy is trivalent, with its 4f electrons held in the core, so their levels are left out of the gap.", "check_against_measurements": "This method missed its check: for six elements, differences between mean shifts were 0.32 V off, where 0.25 was allowed and predicting no change gives 0.44. That supports a large change's direction, and not its size. The other quantities are unchecked. Measured with Dy alone, in other stacks: about −0.25 V from a 1 nm cap, of which an unknown share reached the interface (Van Elshocht et al., Journal of Vacuum Science and Technology B 27, 209, 2009). No measured shift was compared for Sn.", "limits": "There is no silicon channel, gate metal or fixed charge, and the layer was put at the interface by hand. The potentials have no explicit long-range electrostatics. PET-MAD's energies favour large dipoles more than r²SCAN's do, so it probably exaggerates differences between layers. The slab's free faces can set its gap. The melt's height is fixed by an assumed volume for each oxide, which the added thickness mostly repeats.", "note": "This is one small glass. Its step scatters from glass to glass by 0.6 to 1.2 V, depending on the layer, so only the mean of many is a prediction. A state's shares are as our DFT code divides it among the atoms, and another division would give other shares.", "caution": "Some of these results are doubtful; see the notes after them.", "zero_of_the_shifts": "The blank only adds HfO₂ to HfO₂, which should shift nothing, yet its vacuum step lies 0.26 ± 0.05 V from that of the stack with no layer, for an unknown cause. So the zero of these shifts is unsure by about that much, and those from the blank were mostly more negative than the measured ones. This layer's mean shift is negative from the blank and positive from the stack with no layer, so the calculation doesn't show which way it moves a threshold.", "threshold_shift_of_all_cells_V": {"mean": -0.231, "standard_error": 0.069, "cells": 121, "mean_from_the_stack_with_no_layer": 0.03}, "r2SCAN": {"vacuum_step_hafnia_less_silica_eV": 0.014, "slab_gap_eV": 2.278, "highest_filled_state_shares": {"O": 0.95, "Si": 0.0, "Hf": 0.05, "Sn": 0.0, "Dy": 0.0}, "lowest_empty_state_shares": {"O": 0.59, "Si": 0.07, "Hf": 0.03, "Sn": 0.3, "Dy": 0.02}, "threshold_shift_V": -1.584, "largest_force_left_eV_per_angstrom": 0.116, "dopants": {"Dy": {"effective_coordination_number": 4.89, "oxygen_bond_angstrom": 2.264, "share_of_its_oxygens_on_Si": 0.65, "share_of_its_oxygens_on_Hf": 0.43}, "Sn": {"effective_coordination_number": 4.84, "oxygen_bond_angstrom": 2.008, "share_of_its_oxygens_on_Si": 0.61, "share_of_its_oxygens_on_Hf": 0.39}}, "Si_O_Si_bridges": 37, "oxygens_on_one_Si": 22, "O_O_bonds": 0}, "structure_from_the_learned_potentials": {"cell_angstrom": [10.5, 10.5, 29.0], "elements": "O Si Si O O Si Si O O Si O O O O O O Si Si O O O O O Si O O O O O Si O O Si Si Si O O O O O Si O Si O O Si O Si O O O O O O Si Si Si O Si O Si O O O O O Si Si Si O O O O O O O Hf O O Hf Hf O Hf O Hf O O Hf O O O Hf O O Hf O Hf O O Hf O O O O Hf O O O Hf Hf O O O Hf O Hf O Hf O O O Hf O Hf O Hf O O O Hf O O Hf O O Hf O Hf O O O Hf O O O Sn O Dy O Sn O O O Dy Dy O Dy O O O Sn O O Sn O O", "tags": "0111011010010010000011001111000001011000110100110100011000110100110110001221211212112121121222211112112222122112222121112112211212111221221121221111111111111111111111", "positions_angstrom": [[3.617, 1.126, 7.259], [2.799, 5.827, 14.808], [0.392, 0.655, 11.615], [7.86, 1.014, 10.009], [2.63, 7.328, 5.432], [7.034, 6.055, 11.609], [2.897, 2.024, 11.423], [6.095, 4.151, 5.669], [6.734, 4.693, 12.492], [1.507, 3.139, 6.055], [9.418, 0.23, 5.886], [1.916, 7.919, 9.984], [2.141, 4.634, 5.816], [0.182, 6.115, 5.878], [6.043, 3.14, 10.113], [10.441, 2.784, 5.723], [6.279, 2.517, 5.86], [1.749, 6.162, 6.208], [7.219, 9.412, 6.738], [8.988, 1.961, 7.809], [2.08, 0.651, 11.832], [1.356, 4.91, 14.508], [2.459, 2.173, 5.158], [8.832, 9.543, 6.839], [7.295, 2.192, 13.004], [4.499, 8.278, 11.082], [8.31, 5.652, 10.744], [0.283, 9.602, 12.11], [9.32, 8.074, 6.442], [2.61, 7.685, 8.528], [4.846, 8.746, 6.199], [6.202, 2.205, 7.458], [6.778, 5.261, 6.66], [3.96, 9.886, 15.327], [9.443, 6.507, 6.814], [10.452, 0.967, 10.09], [4.39, 2.33, 11.924], [1.699, 2.822, 7.65], [9.465, 6.393, 8.446], [7.808, 2.2, 5.408], [9.439, 8.62, 12.193], [5.784, 6.145, 10.555], [3.26, 8.761, 5.976], [9.389, 7.941, 10.71], [5.09, 1.649, 5.143], [9.194, 1.832, 6.184], [2.837, 1.823, 9.814], [1.761, 6.462, 10.914], [9.324, 9.931, 8.337], [0.361, 5.746, 10.536], [3.969, 6.852, 8.842], [2.619, 8.9, 7.453], [6.53, 4.688, 8.159], [9.705, 7.593, 13.422], [7.635, 3.71, 13.468], [3.077, 2.262, 8.286], [6.088, 8.315, 7.105], [6.265, 6.781, 6.615], [9.519, 6.469, 10.046], [2.069, 3.232, 12.173], [3.602, 1.123, 5.628], [5.551, 10.49, 11.694], [8.343, 5.433, 6.315], [1.749, 6.509, 7.816], [8.218, 9.632, 12.405], [10.372, 8.582, 15.992], [5.746, 3.326, 8.536], [9.138, 0.885, 9.068], [5.085, 7.478, 9.826], [5.972, 8.356, 8.738], [3.092, 10.142, 5.125], [4.138, 3.494, 8.386], [3.548, 5.693, 16.255], [0.283, 7.912, 21.851], [0.331, 9.663, 23.806], [7.125, 4.425, 18.048], [1.697, 9.662, 22.331], [2.111, 3.7, 17.641], [9.204, 4.148, 13.624], [6.946, 2.655, 22.35], [0.678, 7.784, 19.624], [5.535, 0.91, 21.861], [8.203, 2.542, 18.7], [1.808, 2.521, 20.219], [9.538, 4.406, 23.442], [8.297, 6.761, 15.643], [8.39, 9.659, 23.871], [2.469, 4.329, 19.53], [9.298, 7.662, 19.083], [8.057, 4.405, 22.063], [4.107, 0.427, 18.972], [6.946, 6.156, 22.349], [3.133, 9.66, 23.866], [8.392, 6.159, 23.871], [1.697, 2.661, 22.328], [6.635, 1.443, 17.861], [7.318, 7.915, 19.236], [10.159, 3.15, 18.838], [2.336, 10.215, 15.112], [6.949, 9.657, 22.345], [9.047, 0.268, 15.776], [4.372, 9.265, 13.826], [5.576, 2.655, 23.822], [5.53, 4.405, 21.863], [1.696, 6.162, 22.331], [2.812, 7.912, 22.047], [4.323, 3.285, 19.089], [8.061, 7.907, 22.058], [9.536, 7.908, 23.441], [5.688, 4.908, 19.468], [7.031, 6.138, 20.294], [5.532, 7.901, 21.862], [8.391, 2.655, 23.875], [9.538, 0.908, 23.44], [5.577, 6.154, 23.822], [0.557, 0.069, 15.967], [0.281, 4.41, 21.85], [5.793, 0.845, 19.716], [1.196, 9.705, 20.127], [1.968, 7.227, 14.987], [0.333, 2.661, 23.807], [3.839, 7.152, 17.573], [3.882, 5.775, 19.296], [4.279, 4.409, 23.443], [5.576, 9.658, 23.812], [0.036, 6.769, 15.025], [1.428, 5.989, 20.198], [2.814, 0.909, 22.045], [9.059, 0.862, 19.325], [4.279, 7.908, 23.443], [6.737, 9.637, 20.162], [7.4, 8.994, 17.537], [0.46, 1.043, 19.699], [2.81, 4.414, 22.047], [0.332, 6.159, 23.808], [8.251, 8.808, 15.886], [0.285, 0.915, 21.849], [4.281, 0.908, 23.442], [1.155, 0.925, 17.654], [5.823, 6.852, 18.213], [8.063, 0.908, 22.055], [7.997, 4.88, 16.343], [3.134, 2.66, 23.858], [3.134, 6.162, 23.863], [10.268, 1.681, 12.666], [0.282, 3.349, 16.954], [8.719, 2.89, 16.645], [7.018, 1.317, 15.7], [4.652, 0.831, 15.767], [6.47, 1.606, 11.258], [1.769, 7.113, 12.365], [2.03, 7.702, 18.177], [0.728, 2.223, 15.304], [2.785, 8.94, 12.27], [4.335, 4.598, 11.868], [6.821, 2.701, 20.188], [3.516, 1.827, 17.574], [4.206, 8.767, 16.455], [3.853, 5.535, 13.664], [10.05, 5.161, 16.421], [6.296, 9.155, 12.906], [6.962, 3.812, 14.961], [6.927, 7.284, 12.618], [0.568, 3.272, 13.551], [2.908, 5.414, 10.647], [6.833, 9.7, 14.766]]}, "structure_after_r2SCAN": {"cell_angstrom": [10.5, 10.5, 29.0], "elements": "O Si Si O O Si Si O O Si O O O O O O Si Si O O O O O Si O O O O O Si O O Si Si Si O O O O O Si O Si O O Si O Si O O O O O O Si Si Si O Si O Si O O O O O Si Si Si O O O O O O O Hf O O Hf Hf O Hf O Hf O O Hf O O O Hf O O Hf O Hf O O Hf O O O O Hf O O O Hf Hf O O O Hf O Hf O Hf O O O Hf O Hf O Hf O O O Hf O O Hf O O Hf O Hf O O O Hf O O O Sn O Dy O Sn O O O Dy Dy O Dy O O O Sn O O Sn O O", "tags": "0111011010010010000011001111000001011000110100110100011000110100110110001221211212112121121222211112112222122112222121112112211212111221221121221111111111111111111111", "positions_angstrom": [[3.617, 1.126, 7.259], [2.874, 5.704, 14.636], [0.448, 0.559, 11.536], [7.956, 1.072, 10.044], [2.63, 7.328, 5.432], [7.049, 5.947, 11.534], [2.956, 1.881, 11.404], [6.095, 4.151, 5.669], [6.747, 4.571, 12.384], [1.507, 3.139, 6.055], [9.418, 0.23, 5.886], [1.912, 7.858, 9.986], [2.141, 4.634, 5.816], [0.182, 6.115, 5.878], [6.027, 3.087, 10.104], [10.441, 2.784, 5.723], [6.279, 2.517, 5.86], [1.749, 6.162, 6.208], [7.219, 9.412, 6.738], [8.988, 1.961, 7.809], [2.129, 0.511, 11.771], [1.424, 4.797, 14.364], [2.459, 2.173, 5.158], [8.832, 9.543, 6.839], [7.315, 2.1, 12.996], [4.522, 8.19, 11.135], [8.334, 5.538, 10.689], [0.295, 9.526, 12.067], [9.32, 8.074, 6.442], [2.61, 7.685, 8.528], [4.846, 8.746, 6.199], [6.202, 2.205, 7.458], [6.778, 5.261, 6.66], [3.995, 9.703, 15.179], [9.443, 6.507, 6.814], [10.547, 0.908, 10.011], [4.443, 2.185, 11.926], [1.699, 2.822, 7.65], [9.465, 6.393, 8.446], [7.808, 2.2, 5.408], [9.45, 8.547, 12.139], [5.808, 6.09, 10.478], [3.26, 8.761, 5.976], [9.441, 7.834, 10.681], [5.09, 1.649, 5.143], [9.194, 1.832, 6.184], [2.902, 1.754, 9.792], [1.765, 6.355, 10.846], [9.324, 9.931, 8.337], [0.385, 5.606, 10.456], [3.969, 6.852, 8.842], [2.619, 8.9, 7.453], [6.53, 4.688, 8.159], [9.705, 7.564, 13.394], [7.662, 3.644, 13.394], [3.077, 2.262, 8.286], [6.088, 8.315, 7.105], [6.265, 6.781, 6.615], [9.546, 6.367, 10.032], [2.132, 3.114, 12.096], [3.602, 1.123, 5.628], [5.62, 10.379, 11.547], [8.343, 5.433, 6.315], [1.749, 6.509, 7.816], [8.21, 9.541, 12.271], [10.478, 8.448, 15.892], [5.746, 3.326, 8.536], [9.184, 0.888, 9.061], [5.093, 7.456, 9.83], [5.972, 8.356, 8.738], [3.092, 10.142, 5.125], [4.138, 3.494, 8.386], [3.636, 5.511, 16.055], [0.4, 7.63, 21.603], [0.449, 9.381, 23.557], [7.248, 4.172, 17.915], [1.815, 9.379, 22.082], [2.208, 3.504, 17.442], [9.242, 4.059, 13.475], [7.063, 2.372, 22.101], [0.768, 7.502, 19.396], [5.652, 0.627, 21.612], [8.309, 2.279, 18.463], [1.93, 2.232, 19.954], [9.655, 4.123, 23.193], [8.405, 6.625, 15.516], [8.507, 9.377, 23.623], [2.585, 4.081, 19.345], [9.4, 7.34, 18.828], [8.175, 4.122, 21.814], [4.226, 0.136, 18.783], [7.063, 5.873, 22.101], [3.25, 9.377, 23.617], [8.509, 5.876, 23.623], [1.814, 2.378, 22.08], [6.751, 1.204, 17.606], [7.427, 7.637, 19.013], [10.251, 2.905, 18.63], [2.376, 9.976, 14.754], [7.067, 9.374, 22.096], [9.144, 0.131, 15.552], [4.473, 9.053, 13.724], [5.693, 2.372, 23.573], [5.648, 4.122, 21.614], [1.813, 5.879, 22.082], [2.929, 7.63, 21.798], [4.422, 3.003, 18.893], [8.178, 7.624, 21.809], [9.653, 7.625, 23.192], [5.798, 4.573, 19.323], [7.131, 5.866, 20.056], [5.649, 7.618, 21.614], [8.508, 2.372, 23.626], [9.656, 0.626, 23.192], [5.694, 5.871, 23.573], [0.642, -0.092, 15.746], [0.398, 4.128, 21.601], [5.922, 0.554, 19.476], [1.283, 9.425, 19.872], [2.07, 7.118, 14.819], [0.451, 2.378, 23.558], [3.963, 6.922, 17.405], [4.032, 5.511, 19.089], [4.396, 4.126, 23.195], [5.693, 9.375, 23.564], [0.126, 6.65, 14.93], [1.54, 5.718, 19.963], [2.932, 0.627, 21.796], [9.168, 0.593, 19.058], [4.397, 7.626, 23.195], [6.854, 9.357, 19.933], [7.533, 8.808, 17.363], [0.564, 0.76, 19.473], [2.928, 4.131, 21.799], [0.449, 5.876, 23.559], [8.339, 8.667, 15.705], [0.403, 0.632, 21.601], [4.398, 0.625, 23.193], [1.316, 0.646, 17.435], [5.977, 6.62, 17.925], [8.18, 0.625, 21.806], [8.079, 4.774, 16.254], [3.251, 2.378, 23.609], [3.251, 5.88, 23.614], [10.308, 1.595, 12.562], [0.371, 3.222, 16.781], [8.825, 2.764, 16.407], [7.097, 1.163, 15.464], [4.642, 0.661, 15.591], [6.488, 1.537, 11.243], [1.692, 6.953, 12.312], [2.133, 7.403, 17.974], [0.838, 2.093, 15.142], [2.715, 8.786, 12.409], [4.371, 4.463, 11.71], [6.931, 2.427, 19.949], [3.554, 1.565, 17.437], [4.203, 8.608, 16.325], [3.911, 5.455, 13.464], [10.158, 5.042, 16.297], [6.298, 9.017, 12.767], [6.996, 3.792, 14.867], [6.986, 7.159, 12.556], [0.607, 3.177, 13.438], [2.928, 5.337, 10.552], [6.886, 9.574, 14.623]]}, "notes_on_the_results": {"known_limit": "Where our DFT code holds a lanthanide's 4f shell in the core, it uses pslibrary's PAW files with an added f projector. That projector was set by agreement with VASP, so a repeat in VASP isn't wholly independent. "}, "run_times": ["melt and quench of 2 cells with the learned potential PET-MAD, 64 runs (166 atoms): 2,540 to 7,335 s each on 4 vCPUs (AMD EPYC, Intel Xeon).", "r²SCAN relaxation in our DFT code, 127 runs (166 atoms): 110 to 2,167 s each on 16 vCPUs (AMD EPYC, Intel Xeon).", "HSE06 single point in our DFT code, 3 runs (166 atoms): 571 to 743 s each on 16 vCPUs (AMD EPYC)."]}